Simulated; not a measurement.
{"formula": "K2Cu3Ge5O14", "space_group": "P-1", "property": "relaxed structure and formation energy", "method": {"name": "r²SCAN+U (U = 3 eV on Cu)", "program": "dft", "known_error": "On oxides, oxysalts and halides of mono- and divalent Cu in our tests, each left out of the fit of its elements' energies, it missed measured formation enthalpies by 0.02 eV per atom on average. Its competing phases and elements may have used one too. Put on one zero, their energies agreed within 0.13 meV per atom in nine of ten, but about one magnetic run in fifty ended in another state."}, "notes": ["A learned potential took the relaxation's first steps, and DFT finished it. No distortion of lower symmetry was looked for, except any that an order of spins or orbitals brings, so the crystal may be unstable against one.", "The hull is built from a list of measured and predicted phases of these elements, in the same method. Most of those were relaxed by a learned potential and then loosely by DFT, which in a few left the potential's cell as it was.", "The energies of the metals with a U, and of O₂, F₂ and Cl₂, each have a shift that is fitted to measured formation enthalpies.", "A label such as Cu1 counts that element's sites, in the structure's order.", "The formation energy is relative to bcc K, Cu's fitted energy, diamond Ge and O₂'s fitted energy.", "Our list of phases has no other structure of this formula, so none was compared.", "Its gap is called direct or indirect in the zone of the magnetic cell, which is twice as large as the crystal's primitive cell and folds its bands.", "In our tests on ten oxides and oxychlorides of divalent Cu, the gap in r²SCAN with a U missed measured ones by 0.4 eV on average, and was from 1.0 too narrow to 0.4 too wide.", "r²SCAN+U can choose the wrong magnetic order, or give one to a crystal that really has none."], "caution": "Some of these results are doubtful; see the notes after them.", "structure": {"cell": {"a": 6.212, "b": 7.169, "c": 7.846, "alpha": 81.6, "beta": 71.51, "gamma": 80.2}, "sites": [["K", "2i", 0.2727, 0.514, 0.8413], ["Cu", "1a", 0, 0, 0], ["Cu", "2i", 0.3438, 0.0277, 0.6723], ["Ge", "1d", 0.5, 0, 0], ["Ge", "2i", 0.1734, 0.7301, 0.3036], ["Ge", "2i", 0.2101, 0.2622, 0.3145], ["O", "2i", 0.0556, 0.1843, 0.7809], ["O", "2i", 0.08, 0.7223, 0.544], ["O", "2i", 0.2292, 0.1729, 0.1152], ["O", "2i", 0.2665, 0.498, 0.2348], ["O", "2i", 0.3165, 0.8929, 0.9072], ["O", "2i", 0.3985, 0.1621, 0.4356], ["O", "2i", 0.4287, 0.828, 0.2187]], "relaxed_in": "r²SCAN+U (U = 3 eV on Cu)", "before_relaxation": {"source": "a calculated one from the Materials Project", "space_group": "P-1", "cell": {"a": 6.354, "b": 7.282, "c": 7.976, "alpha": 80.93, "beta": 70.9, "gamma": 79.37}, "sites": [["K", "2i", 0.2775, 0.514, 0.8392], ["Cu", "1a", 0, 0, 0], ["Cu", "2i", 0.3442, 0.0281, 0.6707], ["Ge", "1d", 0.5, 0, 0], ["Ge", "2i", 0.1717, 0.7305, 0.3041], ["Ge", "2i", 0.2105, 0.2622, 0.3146], ["O", "2i", 0.0556, 0.1828, 0.7814], ["O", "2i", 0.079, 0.7237, 0.5445], ["O", "2i", 0.2318, 0.1771, 0.1147], ["O", "2i", 0.2672, 0.4981, 0.2367], ["O", "2i", 0.3157, 0.8981, 0.9064], ["O", "2i", 0.3996, 0.1619, 0.4348], ["O", "2i", 0.4257, 0.8261, 0.2188]]}}, "values": {"formation_energy_eV_per_atom": -1.691, "energy_above_hull_meV_per_atom": 16, "band_gap_eV": 2.31, "gap_is_direct": true, "least_direct_gap_eV": 2.31, "density_g_per_cm3": 4.37, "volume_Å3_per_atom": 13.54, "magnetic_order": "antiferromagnetic", "kind_of_order_is_decided_in_this_method": true, "net_moment_μB_per_formula_unit": 0.0, "dimensions_of_bonding": 3, "is_polar": false, "nearest_neighbours_Å": {"Ge–O": 1.73, "Cu–O": 1.92, "K–O": 2.72}, "neighbours": {"K": "9 O at 2.72 to 3.47 Å [1 more O at 3.60 Å]", "Cu1": "6 O (2 at 1.93, 2 at 1.98 and 2 at 2.47 Å) [CuO₆ octahedron, uneven bonds, angles 73 to 107°]", "Cu2": "5 O (4 at 1.92 to 1.97 and 1 at 2.31 Å) [distorted CuO₅ square pyramid]", "Ge1": "6 O (2 at 1.85, 2 at 1.94 and 2 at 1.96 Å) [GeO₆ octahedron]", "Ge2 and Ge3": "4 O at 1.73 to 1.79 Å [GeO₄ tetrahedron, angles 100 to 121°]", "O1 and O5": "1 Ge at 1.74 to 1.85 Å, 2 Cu at 1.92 to 1.98 Å and 1 K at 2.91 to 3.07 Å", "O2": "2 Ge at 1.78 and 1.79 Å (126° apart) and 1 K at 3.04 Å", "O3": "2 Ge at 1.74 and 1.96 Å (120° apart), 1 Cu at 2.47 Å and 2 K at 3.00 and 3.47 Å", "O4": "2 Ge at 1.77 Å (139° apart) and 2 K at 2.72 and 3.06 Å", "O6": "1 Ge at 1.73 Å, 2 Cu at 1.92 and 1.97 Å and 1 K at 3.41 Å", "O7": "2 Ge at 1.74 and 1.94 Å (123° apart), 1 Cu at 2.31 Å and 1 K at 2.81 Å"}, "shortest_distances_of_other_pairs_Å": {"Cu–Cu": 2.78, "Cu–Ge": 2.99, "Ge–Ge": 3.18, "K–Ge": 3.5, "K–K": 3.53, "K–Cu": 3.78}, "lowest_mixture_of_other_formulas": [{"formula": "K4Ge9O20", "space_group": "I4_1/a", "share_of_atoms": 0.688, "formation_energy_eV_per_atom": -2.013, "structure_is_from": "the Materials Project"}, {"formula": "CuO", "space_group": "C2/c", "share_of_atoms": 0.25, "formation_energy_eV_per_atom": -0.813, "structure_is_from": "the Materials Project"}, {"formula": "GeO2", "space_group": "P4_2/mnm", "share_of_atoms": 0.062, "formation_energy_eV_per_atom": -1.917, "structure_is_from": "the Materials Project"}], "energy_above_that_mixture_meV_per_atom": 16}, "notes_on_the_results": {"notes": ["Through its 6 O, Cu1 shares edges with 2 Cu and 2 Ge, and corners with 4 Ge. Through its 5 O, Cu2 shares edges with 2 Cu and 1 Ge, and corners with 4 Ge. Through its 6 O, Ge1 shares edges with 4 Cu, and corners with 4 Ge (Ge–O–Ge 120 to 123°). Through their 4 O, Ge2 and Ge3 each share corners with 3 Cu and 3 Ge (Ge–O–Ge 120 to 139°). That count leaves out K.", "Occupations of the d shells' natural orbitals, out of 1 for each spin, with U = 3 eV on Cu: Cu1, majority 1.00 × 3, 0.99 × 2 and minority 1.00 × 3, 0.99, 0.33; Cu2, majority 1.00 × 3, 0.99 × 2 and minority 1.00 × 3, 0.98, 0.33.", "The electrons with a U may settle in several states, and this is the lowest that a search found in this cell."]}, "run_times": {"relaxation_and_ground_state": ["The learned potential PET-MAD, first guess at the structure, which DFT may not use (24 atoms): 15 s on 4 vCPUs (Intel Xeon).", "r²SCAN+U single point, 6 runs: from 16 s (48 atoms, 9 k-points, spin-polarised, light settings) to 2.5 min (24 atoms, 144 k-points, spin-polarised) on 4 vCPUs, summing to 4.6 min.", "r²SCAN+U single point, 21 runs (spin-polarised, light settings): from 11 s (24 atoms, 36 k-points) to 34 s (48 atoms, 20 k-points) on 16 vCPUs (AMD EPYC), summing to 7.4 min.", "r²SCAN+U single point (48 atoms, 72 k-points, spin-polarised): 5 s on one H100 GPU.", "r²SCAN+U search for the lowest filling of the orbitals, 2 runs (spin-polarised, light settings): 27 s (24 atoms, 12 k-points) and 2.1 min (48 atoms, 6 k-points) on 4 vCPUs.", "r²SCAN+U relaxation (24 atoms, 36 k-points, spin-polarised, 6 steps): 5 s on one H100 GPU.", "r²SCAN+U single point with band energies, 2 runs (48 atoms, 72 k-points, spin-polarised): 5 s (bands at 14 k-points) and 6 s (bands at 81 k-points) on one H100 GPU.", "Together these used 2.5 vCPU-hours and 22 s of an H100."]}}